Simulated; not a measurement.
{"formula": "C22H18N4O4", "space_group": "P-1", "property": "band gap", "method": {"name": "HSE06, without phonons or spin–orbit coupling, but for the values that name the coupling", "program": "dft", "known_error": ""}, "notes": ["Coordinates of k are in the reciprocal axes of the conventional cell."], "values": {"band_gap_eV": 2.33, "gap_type": "indirect", "valence_top_at": "zone-boundary point k = (0.5, 0, 0)", "conduction_bottom_at": "zone-boundary point k = (0, 0.5, 0)", "least_direct_gap_eV": 2.43, "least_direct_gap_at": "zone-boundary point k = (0, 0.5, 0)", "band_gap_with_spin_orbit_eV": 2.33}, "structure": {"cell": {"a": 6.863, "b": 7.691, "c": 8.407, "alpha": 74.02, "beta": 86.19, "gamma": 88.19}, "sites": [["C", "2i", 0.0373, 0.0617, 0.3762], ["C", "2i", 0.0733, 0.1003, 0.5338], ["C", "2i", 0.2024, 0.549, 0.2561], ["C", "2i", 0.2526, 0.7298, 0.2248], ["C", "2i", 0.2706, 0.555, 0.9749], ["C", "2i", 0.2739, 0.4625, 0.8489], ["C", "2i", 0.3136, 0.8236, 0.0666], ["C", "2i", 0.3282, 0.7389, 0.9371], ["C", "2i", 0.3422, 0.5596, 0.6898], ["C", "2i", 0.3973, 0.8291, 0.775], ["C", "2i", 0.404, 0.7385, 0.6547], ["H", "2i", 0.1563, 0.4632, 0.3778], ["H", "2i", 0.145, 0.2256, 0.9887], ["H", "2i", 0.168, 0.3309, 0.1705], ["H", "2i", 0.1934, 0.2426, 0.7806], ["H", "2i", 0.2402, 0.7932, 0.3248], ["H", "2i", 0.3483, 0.9657, 0.0384], ["H", "2i", 0.3474, 0.4906, 0.5931], ["H", "2i", 0.44, 0.9692, 0.7475], ["H", "2i", 0.4616, 0.805, 0.5302], ["O", "2i", 0.0836, 0.134, 0.2262], ["O", "2i", 0.1604, 0.2206, 0.5732], ["N", "2i", 0.2104, 0.4692, 0.1346], ["N", "2i", 0.2201, 0.2871, 0.8813]], "relaxed_in": "r²SCAN+rVV10", "starting_structure": "a measured one from the Crystallography Open Database"}, "ground_state": {"method": "r²SCAN+rVV10", "program": "dft", "energy_above_hull_meV_per_atom": 213, "band_gap_eV": 1.37, "magnetic_order": "none"}, "notes_on_the_results": {"notes": ["Spin–orbit coupling doesn't change the gap in r²SCAN on this structure, and so is taken not to change HSE06's.", "The remaining notes are on the crystal's structure and ground state.", "Its volume ends 6% smaller than in the measured structure from which it began. The calculation leaves out thermal and zero-point expansion."]}, "run_times": {"this_property": ["HSE06 single point with band energies (48 atoms, 36 k-points, bands at 7 k-points): 31 s on 32 vCPUs (Intel Xeon).", "r²SCAN single point, 2 runs (48 atoms): 6 s (24 k-points) and 14 s (96 k-points) on 16 vCPUs.", "r²SCAN single point with band energies, 2 runs (48 atoms, 24 k-points): 12 s (bands at 44 k-points) and 15 s (bands at 105 k-points) on 16 vCPUs (AMD EPYC).", "r²SCAN+SOC single point with band energies (48 atoms, 24 k-points, with a search for the band edges over many further k-points): 12 s on 16 vCPUs (AMD EPYC).", "Together these used 32 vCPU-minutes.", "Of these, the runs added for a study of the band edges with spin–orbit coupling (methods run: r²SCAN, r²SCAN+SOC) used 16 vCPU-minutes.", "A calculation may also rest on runs that weren't added for it."]}}